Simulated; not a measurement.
{"formula": "Fe4RuIr3", "space_group": "I4/mmm", "property": "magnetic ground state among collinear orders", "method": {"name": "r²SCAN", "program": "dft", "known_error": "On metals of V to Ni other than oxides and halides in our tests, it told rightly whether a magnet has a net moment or is an antiferromagnet in 82 of 96, made strong magnets' net moments 14% too large on average, and gave moments to 13 of 22 that have no magnetic order. Its competing phases and elements may have used any of our builds. Put on one zero, their energies agreed within 0.13 meV per atom in nine of ten, but about one magnetic run in fifty ended in another state."}, "notes": ["The moments are spins alone, and a site's is that within a sphere whose radius is about 0.4 of its atom's shortest bond.", "The values with spin–orbit coupling rest on a further run, with no atom moved and the spins started along c. All the others leave it out.", "r²SCAN puts the magnetic metals Cr, Fe and Co too low in energy beside many of their compounds, so one that has been made can seem unstable, most of all where that element is among its competing phases.", "Plain r²SCAN's moments in the antiferromagnetic metals that we tested were about right where the measured ones are large, but 1 to 2 μB too high where those are about 2 μB or less. Plain r²SCAN also gives moments, small or large, to many metals that have no magnetic order."], "caution": "Some of these results are doubtful; see the notes after them.", "structure": {"cell": {"a": 4.215, "c": 11.933}, "sites": [["Fe", "8g", 0, 0.5, 0.1236], ["Ru", "2a", 0, 0, 0], ["Ir", "2b", 0, 0, 0.5], ["Ir", "4e", 0, 0, 0.25]], "relaxed_in": "r²SCAN", "starting_structure": "a calculated one from the Alexandria database"}, "values": {"magnetic_order": "antiferromagnetic", "kind_of_order_is_decided_in_this_method": true, "net_moment_μB_per_formula_unit": 0.0, "site_moments_μB": {"Fe": [3.31, -3.31]}, "with_spin_orbit": {"sizes_of_spin_moments_μB": {"Fe": 3.29}}, "without_it_on_the_same_k_points": {"sizes_of_spin_moments_μB": {"Fe": 3.31}}, "list_of_orders": [{"order": "the ground state's order (spins opposed in all of the Fe–Fe pairs at 2.99 Å, all at 3.01 Å and all at 3.03 Å)", "energy_meV_per_magnetic_atom": -84}, {"order": "spins opposed in none of the Fe–Fe pairs at 2.99 Å, half at 3.01 Å and none at 3.03 Å", "energy_meV_per_magnetic_atom": -50}, {"order": "spins opposed in all of the Fe–Fe pairs at 2.99 Å, none at 3.01 Å and all at 3.03 Å", "energy_meV_per_magnetic_atom": -48}, {"order": "parallel spins (1.5 μB on Ru)", "energy_meV_per_magnetic_atom": 0}]}, "ground_state": {"method": "r²SCAN", "program": "dft", "energy_above_hull_meV_per_atom": 7}, "notes_on_the_results": {"notes": ["By their coarse meshes of k-points, the list's energies can be several meV off.", "The crystal's relaxation moved far from the starting structure.", "Spins are opposed in all of the Fe–Fe pairs at 2.95 Å and in all at 2.98 Å. The spins form alternating (102) layers, 1.7 Å apart.", "This is the lowest state found from 23 collinear starts. The list's distances and energies, per Fe, are from rougher runs with fewer k-points, on the structure relaxed from parallel spins. With the two compared states relaxed and with the full k-points, this state lies 101 meV per Fe below parallel spins. The list leaves out further states, from +0.1 up."]}}